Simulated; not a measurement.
{"formula": "BiScGeO5", "space_group": "C2/c", "property": "electric field gradients and quadrupole couplings", "method": {"name": "r²SCAN", "program": "dft", "known_error": "In our tests on 74 crystals, 83 quadrupole couplings of various elements lay typically 10% from the measured ones, and within 25% four times in five, though small ones can be far off."}, "notes": ["The gradients are for atoms at rest. Vzz is the tensor's principal value of largest size. A coupling is the size of eQVzz/h, for the isotope's tabulated quadrupole moment Q (Stone, IAEA, INDC(NDS)-0833, 2021, and for Bi arXiv:2503.19488). A site's number counts its element's sites in the structure's order. The gradients are calculated with harder PAW data than usual, which can change the gradients at elements other than Bi by about a tenth.", "Spin–orbit coupling is left out, which can move the gradients at and beside Bi. In our tests it moved some heavy elements' by next to nothing, and Bi's in Bi₂Se₃ by over half.", "The remaining notes are on the crystal's structure and ground state.", "With spin–orbit coupling a gap in r²SCAN is usually too narrow, so it needn't be nearer the real one than the gap without."], "caution": "Some of these results are doubtful; see the notes after them.", "values": {"sites": {"Bi": {"Vzz_1e21_V_per_m2": -70.6, "asymmetry": 0.63, "Vzz_axis": "along b (towards a neighbouring O)", "isotope": "209Bi", "quadrupole_coupling_size_MHz": 720, "highest_NQR_line_MHz": 116}, "Sc": {"Vzz_1e21_V_per_m2": -6.82, "asymmetry": 0.9, "isotope": "45Sc", "quadrupole_coupling_size_MHz": 36.3, "highest_NQR_line_MHz": 7.09}, "Ge": {"Vzz_1e21_V_per_m2": 4.39, "asymmetry": 1.0, "isotope": "73Ge", "quadrupole_coupling_size_MHz": 20.8, "highest_NQR_line_MHz": 3.17}, "O1": {"Vzz_1e21_V_per_m2": 6.19, "asymmetry": 0.27, "isotope": "17O", "quadrupole_coupling_size_MHz": 3.83, "highest_NQR_line_MHz": 1.13}, "O2": {"Vzz_1e21_V_per_m2": 6.7, "asymmetry": 0.54, "isotope": "17O", "quadrupole_coupling_size_MHz": 4.15, "highest_NQR_line_MHz": 1.18}, "O3": {"Vzz_1e21_V_per_m2": 8.09, "asymmetry": 0.22, "isotope": "17O", "quadrupole_coupling_size_MHz": 5.01, "highest_NQR_line_MHz": 1.49}}}, "structure": {"cell": {"a": 6.782, "b": 9.341, "c": 7.259, "beta": 112.68}, "sites": [["Bi", "4e", 0, 0.3145, 0.25], ["Sc", "4a", 0, 0, 0], ["Ge", "4e", 0, 0.6749, 0.25], ["O", "4e", 0, 0.0904, 0.25], ["O", "8f", 0.1152, 0.2146, 0.6173], ["O", "8f", 0.1839, 0.4321, 0.9323]], "relaxed_in": "r²SCAN", "starting_structure": "a calculated one from the Alexandria database"}, "ground_state": {"method": "r²SCAN", "program": "dft", "energy_above_hull_meV_per_atom": 45, "magnetic_order": "none"}, "notes_on_the_results": {"notes": ["By Löwdin's projections, Bi's p orbital along the axis of Vzz holds 0.57 electrons, and the two across it 0.46 each on average. These counts move charge from anions to cations, so they compare only between sites with like neighbours, and to about 0.03 electron. In our tests an imbalance of under 0.2 electron followed the gradient poorly.", "Where the asymmetry is near 1, Vzz's sign and axis say little.", "The remaining notes are on the crystal's structure and ground state.", "Without spin–orbit coupling, a wide gap in r²SCAN of an oxide of Bi is typically within about 10% of the measured edge of absorption."]}, "run_times": {"this_property": ["r²SCAN single point with electric field gradients (16 atoms, 192 k-points, 800 eV cutoff): 19 s on 16 vCPUs (AMD EPYC).", "r²SCAN single point (16 atoms, 192 k-points): 12 s on 16 vCPUs (AMD EPYC).", "Together these used 8.3 vCPU-minutes."]}}